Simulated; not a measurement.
{"formula": "La3AsO3", "space_group": "C2/m", "property": "elastic stiffness", "method": {"name": "r²SCAN, from the stresses under strains of about 1% with the atoms relaxed, at 0 K", "program": "dft", "known_error": "In our tests of r²SCAN on semiconductors and insulators without moments, the bulk modulus was typically 6% from the measured one (167 crystals), and the shear modulus 4%, mostly too high (57)."}, "notes": ["The constants are the independent ones, in Voigt's notation, with x along a and y in the plane of a and b.", "The first three moduli are a polycrystal's, as Hill's means of Reuss's and Voigt's bounds, and they give the sound speeds and the Debye temperature. The hydrostatic bulk modulus is a single crystal's, in the limit of zero pressure. The minimum conductivity is Cahill's estimate of what vibrations alone would carry in the same solid fully disordered, at high temperature, and isn't the crystal's.", "An elastically stable crystal can still have unstable vibrations.", "The remaining notes are on the crystal's structure and ground state.", "The gap in r²SCAN is typically 20 to 30% too narrow, by our tests."], "values": {"bulk_modulus_GPa": 88.0, "shear_modulus_GPa": 30.9, "young_modulus_GPa": 82.9, "poisson_ratio": 0.34, "elastically_stable": true, "elastic_constants_GPa": {"C11": 128, "C12": 59.6, "C13": 69.4, "C22": 165, "C23": 63.5, "C33": 119, "C44": 32.0, "C55": 37.3, "C66": 19.8, "C15": -7.2, "C25": -1.0, "C35": 3.9, "C46": 2.3}, "density_g_per_cm3": 6.06, "hydrostatic_bulk_modulus_GPa": 87.4, "bulk_modulus_bounds_GPa": [87.4, 88.5], "shear_modulus_bounds_GPa": [29.3, 32.4], "universal_anisotropy_index": 0.54, "bulk_over_shear_modulus": 2.85, "young_moduli_along_x_y_z_GPa": [81.0, 126, 72.4], "linear_compressibilities_along_x_y_z_per_TPa": [4.08, 2.85, 4.51], "longitudinal_sound_speed_km_per_s": 4.62, "transverse_sound_speed_km_per_s": 2.26, "mean_sound_speed_km_per_s": 2.53, "debye_temperature_K": 273, "minimum_lattice_thermal_conductivity_W_per_m_K": 0.66}, "structure": {"cell": {"a": 13.771, "b": 4.002, "c": 12.224, "beta": 118.62}, "sites": [["La", "4i", 0.1158, 0, 0.4491], ["La", "4i", 0.1271, 0, 0.8874], ["La", "4i", 0.3405, 0, 0.7902], ["As", "4i", 0.3749, 0, 0.317], ["O", "4i", 0.0657, 0, 0.2082], ["O", "4i", 0.3114, 0, 0.587], ["O", "4i", 0.3384, 0, 0.9902]], "relaxed_in": "r²SCAN", "starting_structure": "a calculated one from the Open Quantum Materials Database"}, "ground_state": {"method": "r²SCAN", "program": "dft", "energy_above_hull_meV_per_atom": 26, "magnetic_order": "none"}, "run_times": {"this_property": ["r²SCAN relaxation in a fixed cell for the elastic constants, 9 runs (14 atoms, 80 k-points): from 12 s (4 steps) to 33 s (5 steps) on 16 vCPUs (AMD EPYC), summing to 3.4 min."]}}